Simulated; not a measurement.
{"formula": "Pd2Si", "space_group": "P-62m", "property": "pair of antisites", "of": {"defect": "Pd and Si on each other's sites", "charge": 0}, "method": {"name": "r²SCAN supercell, relaxed in a fixed cell", "program": "dft", "known_error": "It wasn't checked against measurement; in seven tests a larger cell changed it by up to 0.34 eV, and may change it by more where the two atoms aren't neighbours or leave their sites."}, "notes": ["An element's sites are numbered in the order in which the structure lists them."], "structure": {"cell": {"a": 6.464, "c": 3.509}, "sites": [["Pd", "3f", 0.3937, 0, 0], ["Pd", "3g", 0.7354, 0, 0.5], ["Si", "1a", 0, 0, 0], ["Si", "2d", "1/3", "2/3", 0.5]], "relaxed_in": "r²SCAN", "starting_structure": "a measured one from the Crystallography Open Database"}, "values": {"energy_to_exchange_two_nearby_atoms_eV": null}, "ground_state": {"method": "r²SCAN", "program": "dft", "energy_above_hull_meV_per_atom": 0, "magnetic_order": "none"}, "notes_on_the_results": {"notes": ["Its energy isn't settled. Of the 5 atoms over 4.9 Å away, it moves 1 by more than the 0.5 Å that is allowed. The largest such move is Si's 1.50 Å, so the supercell may be too small for it, or the crystal unstable. In a supercell of 54 atoms that repeats every 9.5 Å, the calculation gave 1.71 eV for the exchange of Pd1–Si2 (4.85 Å). A lone swap's energy in this crystal may be very different, so nothing here counts as a value. A learned potential (PET-OMat) gave DFT its first guess."]}, "run_times": {"this_property": ["The learned potential PET-OMat, relaxations of a supercell with an antisite pair, 2 runs (54 atoms): 44 s (4 defect positions) and 49 s (1 defect position) on 16 vCPUs (Intel Xeon).", "r²SCAN relaxation in a fixed cell, 6 runs (54 atoms, 3×3×3 k-mesh): from 14 min (9 steps) to 33 min (20 steps) on 16 vCPUs, summing to 2.1 h.", "r²SCAN single point, 10 runs (54 atoms): from 3.5 min (3×3×3 k-mesh, spin-polarised) to 31 min (243 k-points) on 16 vCPUs, summing to 1.7 h.", "r²SCAN single point, 2 runs (9 atoms): 10 s (162 k-points) and 30 s (1,458 k-points) on 4 vCPUs (Intel Xeon).", "Together these used 61 vCPU-hours.", "Its runs, timed or not, include those on the perfect crystal."]}}